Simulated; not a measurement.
{"formula": "Na2WO4", "space_group": "Fd-3m", "property": "relaxed structure and ground state", "method": {"name": "r²SCAN0", "program": "dft", "in_general": "The crystal is relaxed with density functional theory in a plane-wave PAW code, using r²SCAN0, a hybrid of r²SCAN with a quarter of exact exchange, with spin. DFT starts from a learned potential's guess (PET-MAD or PET-OMat) where that lies near the starting structure, and from the starting structure too where the guess goes far. A few collinear magnetic orders are tried wherever a moment survives, and the relaxation keeps the starting symmetry unless such an order lowers it. All this is at 0 K, for perfectly ordered crystals, without zero-point energy, spin–orbit coupling, a Hubbard U or long-range dispersion forces. Here r²SCAN relaxes each crystal first and searches its magnetic orders. r²SCAN0 then relaxes it again on a coarser k-mesh, and its energy is corrected to the usual mesh by the change that r²SCAN shows between the two. In HSE06, where we tested it, that leaves an error of about 2 meV per atom in an insulator, and up to 20 in a metal. Where both functionals give a crystal no moments and a gap of over 0.15 eV, and r²SCAN shows that the coarser mesh displaces its structure, that is corrected in the same way."}, "values": {"volume_Å3_per_atom": 13.24, "density_g_per_cm3": 5.26, "formation_energy_eV_per_atom": -2.285, "band_gap_eV": 7.99, "least_direct_gap_eV": 7.99, "magnetic_order": "none"}, "structure": {"origin_choice": 2, "cell": {"a": 9.051}, "sites": [["Na", "16c", 0, 0, 0], ["W", "8b", 0.375, 0.375, 0.375], ["O", "32e", 0.2621, 0.2621, 0.2621]], "relaxed_in": "r²SCAN0", "starting_structure": "a measured one from the Crystallography Open Database", "before_relaxation": {"space_group": "Fd-3m", "origin_choice": 2, "cell": {"a": 9.13}, "sites": [["Na", "16c", 0, 0, 0], ["W", "8b", 0.375, 0.375, 0.375], ["O", "32e", 0.2622, 0.2622, 0.2622]]}}, "measured": ["Measured at 298 K: a = 9.130 Å (Fortes, Acta Crystallographica E, 2015; COD 2240656). The relaxed volume is 2.6% smaller. In the measured cell, the relaxed fractional coordinates put every atom within 0.01 Å of its measured place."], "notes_on_the_results": {"notes": ["Relaxed Na₂WO₄: space group Fd-3m, 14 atoms in the primitive cell, 13.24 Å³ per atom, 5.26 g/cm³", "Neighbours: Na has 6 O at 2.38 Å [NaO₆ octahedron, angles 85 to 95°]. W has 4 O at 1.77 Å [WO₄ tetrahedron]. O has 1 W at 1.77 Å and 3 Na at 2.38 Å. The shortest Na–Na distance is 3.20 Å, Na–W 3.75 Å and W–W 3.92 Å.", "Formation energy: −2.285 eV per atom, from bcc Na (space group Im-3m), bcc W (space group Im-3m) and O₂ molecules.", "Magnetism: no moments.", "r²SCAN had relaxed the crystal to 13.41 Å³ per atom.", "Band gap (r²SCAN0): 7.99 eV, direct, at Γ. On this structure r²SCAN's gap is 5.89 eV, and direct."]}, "run_times": {"this_calculation": ["r²SCAN single point, 4 runs (14 atoms): from 3 s (16 k-points) to 13 s (4×4×4 k-mesh, spin-polarised) on 4 vCPUs, summing to 27 s.", "r²SCAN relaxation (14 atoms, 4×4×4 k-mesh, 4 steps): 9 s on 4 vCPUs (AMD EPYC).", "r²SCAN0 relaxation (14 atoms, 16 k-points, 4 steps): 62 s on 16 vCPUs (AMD EPYC).", "r²SCAN single point with band energies, 2 runs (14 atoms, 4×4×4 k-mesh): 7 s (bands at 8 k-points) and 9 s (bands at 32 k-points) on 4 vCPUs (Intel Xeon).", "r²SCAN0 single point with band energies (14 atoms, 3×3×3 k-mesh, bands at 2 k-points): 13 s on 16 vCPUs (Intel Xeon).", "Together these used 23 vCPU-minutes."]}}